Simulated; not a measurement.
{"formula": "Al5O6(BO3)", "space_group": "Cmc2_1", "property": "infrared spectrum", "method": {"name": "r²SCAN, from the harmonic vibrations at Γ and the Born charges", "program": "dft", "known_error": "In our tests of r²SCAN on 200 measured infrared and Raman lines of 41 crystals, half of the frequencies were within 1.6% and nine in ten within 7%, soft ones worst, but no intensity was compared with a measurement."}, "notes": ["By symmetry, the optical modes are 18A2, seen in Raman spectra alone; and 26A1 + 17B1 + 26B2, seen in both Raman and infrared spectra.", "Only a few kinds of bond are examined in naming a mode's motion, so it may also stretch others.", "The lines are at their harmonic, transverse frequencies. Stability away from Γ wasn't calculated. Intensities are areas, averaged over directions and for a mole of the formula as it's written. A relative one has the largest as 100, and is null where symmetry forbids the line. Brackets give the direction of the field that is absorbed. Only the main shares of the kinetic energy are given.", "The remaining notes are on the crystal's structure and ground state.", "The gap in r²SCAN is typically 20 to 30% too narrow, by our tests."], "caution": "Some of these results are doubtful; see the notes after them.", "structure": {"cell": {"a": 5.678, "b": 14.997, "c": 7.698}, "sites": [["Al", "4a", 0, 0.0563, 0.0001], ["Al", "4a", 0, 0.2031, 0.3508], ["Al", "4a", 0, 0.2444, 0], ["Al", "8b", 0.248, 0.116, 0.6844], ["B", "4a", 0, 0.4847, 0.4623], ["O", "4a", 0, 0.0456, 0.6115], ["O", "4a", 0, 0.1478, 0.1473], ["O", "4a", 0, 0.1695, 0.8161], ["O", "4a", 0, 0.3088, 0.2489], ["O", "4a", 0, 0.4536, 0.0911], ["O", "8b", 0.2104, 0.4523, 0.398], ["O", "8b", 0.2428, 0.1903, 0.4843]], "relaxed_in": "r²SCAN", "starting_structure": "a calculated one from the Materials Project"}, "values": {"infrared_active_lines": 69, "strongest_line_cm-1": 1281, "its_intensity_km_per_mol": 1200, "total_intensity_km_per_mol": 11637, "highest_polar_longitudinal_frequency_cm-1": 1440, "lines": [{"frequency_cm-1": 122, "symmetry": "A1 (∥ c)", "relative_intensity": 0, "raman_active": true, "kinetic_energy": "O 72%, Al 23%"}, {"frequency_cm-1": 135, "symmetry": "B2 (∥ b)", "relative_intensity": 7, "raman_active": true, "kinetic_energy": "O 79%, Al 19%"}, {"frequency_cm-1": 181, "symmetry": "A2", "relative_intensity": null, "raman_active": true, "kinetic_energy": "O 61%, Al 39%"}, {"frequency_cm-1": 187, "symmetry": "B2 (∥ b)", "relative_intensity": 2, "raman_active": true, "kinetic_energy": "O 63%, Al 36%"}, {"frequency_cm-1": 189, "symmetry": "B1 (∥ a)", "relative_intensity": 0, "raman_active": true, "kinetic_energy": "O 89%"}, {"frequency_cm-1": 200, "symmetry": "A1 (∥ c)", "relative_intensity": 5, "raman_active": true, "kinetic_energy": "Al 59%, O 40%"}, {"frequency_cm-1": 205, "symmetry": "A2", "relative_intensity": null, "raman_active": true, "kinetic_energy": "O 73%, Al 26%"}, {"frequency_cm-1": 210, "symmetry": "B1 (∥ a)", "relative_intensity": 0, "raman_active": true, "kinetic_energy": "O 69%, Al 28%"}, {"frequency_cm-1": 225, "symmetry": "A2", "relative_intensity": null, "raman_active": true, "kinetic_energy": "O 63%, Al 31%"}, {"frequency_cm-1": 243, "symmetry": "A1 (∥ c)", "relative_intensity": 0, "raman_active": true, "kinetic_energy": "O 57%, Al 39%"}, {"frequency_cm-1": 244, "symmetry": "B2 (∥ b)", "relative_intensity": 3, "raman_active": true, "kinetic_energy": "Al 56%, O 43%"}, {"frequency_cm-1": 249, "symmetry": "A1 (∥ c)", "relative_intensity": 1, "raman_active": true, "kinetic_energy": "O 56%, Al 40%"}, {"frequency_cm-1": 249, "symmetry": "B1 (∥ a)", "relative_intensity": 0, "raman_active": true, "kinetic_energy": "O 62%, Al 37%"}, {"frequency_cm-1": 251, "symmetry": "A2", "relative_intensity": null, "raman_active": true, "kinetic_energy": "O 56%, Al 42%"}, {"frequency_cm-1": 270, "symmetry": "B2 (∥ b)", "relative_intensity": 2, "raman_active": true, "kinetic_energy": "O 71%, Al 25%"}, {"frequency_cm-1": 274, "symmetry": "A2", "relative_intensity": null, "raman_active": true, "kinetic_energy": "Al 55%, O 45%"}, {"frequency_cm-1": 277, "symmetry": "B1 (∥ a)", "relative_intensity": 1, "raman_active": true, "kinetic_energy": "Al 61%, O 38%"}, {"frequency_cm-1": 284, "symmetry": "A1 (∥ c)", "relative_intensity": 3, "raman_active": true, "kinetic_energy": "O 73%, Al 24%"}, {"frequency_cm-1": 297, "symmetry": "B2 (∥ b)", "relative_intensity": 3, "raman_active": true, "kinetic_energy": "O 58%, Al 40%"}, {"frequency_cm-1": 309, "symmetry": "A2", "relative_intensity": null, "raman_active": true, "kinetic_energy": "O 64%, Al 36%"}, {"frequency_cm-1": 317, "symmetry": "B1 (∥ a)", "relative_intensity": 0, "raman_active": true, "kinetic_energy": "O 63%, Al 36%"}, {"frequency_cm-1": 323, "symmetry": "B2 (∥ b)", "relative_intensity": 0, "raman_active": true, "kinetic_energy": "O 66%, Al 28%"}, {"frequency_cm-1": 330, "symmetry": "A2", "relative_intensity": null, "raman_active": true, "kinetic_energy": "Al 55%, O 42%"}, {"frequency_cm-1": 338, "symmetry": "A1 (∥ c)", "relative_intensity": 25, "raman_active": true, "kinetic_energy": "O 69%, Al 27%"}, {"frequency_cm-1": 352, "symmetry": "A1 (∥ c)", "relative_intensity": 8, "raman_active": true, "kinetic_energy": "O 61%, Al 38%"}, {"frequency_cm-1": 354, "symmetry": "B1 (∥ a)", "relative_intensity": 0, "raman_active": true, "kinetic_energy": "Al 73%, O 27%"}, {"frequency_cm-1": 358, "symmetry": "A2", "relative_intensity": null, "raman_active": true, "kinetic_energy": "Al 62%, O 37%"}, {"frequency_cm-1": 361, "symmetry": "B2 (∥ b)", "relative_intensity": 3, "raman_active": true, "kinetic_energy": "O 52%, Al 44%"}, {"frequency_cm-1": 367, "symmetry": "A1 (∥ c)", "relative_intensity": 3, "raman_active": true, "kinetic_energy": "O 66%, Al 32%"}, {"frequency_cm-1": 382, "symmetry": "A1 (∥ c)", "relative_intensity": 1, "raman_active": true, "kinetic_energy": "O 74%, Al 25%"}, {"frequency_cm-1": 384, "symmetry": "B2 (∥ b)", "relative_intensity": 0, "raman_active": true, "kinetic_energy": "O 51%, Al 44%"}, {"frequency_cm-1": 391, "symmetry": "B1 (∥ a)", "relative_intensity": 0, "raman_active": true, "kinetic_energy": "Al 54%, O 43%"}, {"frequency_cm-1": 426, "symmetry": "B2 (∥ b)", "relative_intensity": 7, "raman_active": true, "kinetic_energy": "O 52%, Al 41%"}, {"frequency_cm-1": 430, "symmetry": "B2 (∥ b)", "relative_intensity": 0, "raman_active": true, "kinetic_energy": "O 64%, Al 34%"}, {"frequency_cm-1": 431, "symmetry": "A1 (∥ c)", "relative_intensity": 3, "raman_active": true, "kinetic_energy": "Al 48%, O 46%"}, {"frequency_cm-1": 435, "symmetry": "A2", "relative_intensity": null, "raman_active": true, "kinetic_energy": "O 77%, Al 23%", "motion": "stretches Al–O"}, {"frequency_cm-1": 447, "symmetry": "B1 (∥ a)", "relative_intensity": 4, "raman_active": true, "kinetic_energy": "O 70%, Al 28%", "motion": "stretches Al–O"}, {"frequency_cm-1": 458, "symmetry": "B2 (∥ b)", "relative_intensity": 2, "raman_active": true, "kinetic_energy": "O 50%, Al 47%"}, {"frequency_cm-1": 466, "symmetry": "A1 (∥ c)", "relative_intensity": 4, "raman_active": true, "kinetic_energy": "Al 56%, O 43%"}, {"frequency_cm-1": 469, "symmetry": "B1 (∥ a)", "relative_intensity": 8, "raman_active": true, "kinetic_energy": "O 83%, Al 17%", "motion": "stretches Al–O"}, {"frequency_cm-1": 475, "symmetry": "A2", "relative_intensity": null, "raman_active": true, "kinetic_energy": "O 83%, Al 15%", "motion": "stretches Al–O"}, {"frequency_cm-1": 499, "symmetry": "B1 (∥ a)", "relative_intensity": 41, "raman_active": true, "kinetic_energy": "O 71%, Al 28%", "motion": "stretches Al–O"}, {"frequency_cm-1": 507, "symmetry": "A1 (∥ c)", "relative_intensity": 72, "raman_active": true, "kinetic_energy": "Al 57%, O 41%"}, {"frequency_cm-1": 508, "symmetry": "A2", "relative_intensity": null, "raman_active": true, "kinetic_energy": "O 60%, Al 40%", "motion": "stretches Al–O"}, {"frequency_cm-1": 515, "symmetry": "B2 (∥ b)", "relative_intensity": 62, "raman_active": true, "kinetic_energy": "Al 61%, O 39%", "motion": "stretches Al–O"}, {"frequency_cm-1": 520, "symmetry": "B2 (∥ b)", "relative_intensity": 21, "raman_active": true, "kinetic_energy": "O 53%, Al 45%", "motion": "stretches Al–O"}, {"frequency_cm-1": 525, "symmetry": "A1 (∥ c)", "relative_intensity": 7, "raman_active": true, "kinetic_energy": "Al 50%, O 49%"}, {"frequency_cm-1": 546, "symmetry": "A1 (∥ c)", "relative_intensity": 26, "raman_active": true, "kinetic_energy": "Al 55%, O 44%"}, {"frequency_cm-1": 550, "symmetry": "B2 (∥ b)", "relative_intensity": 12, "raman_active": true, "kinetic_energy": "Al 61%, O 37%"}, {"frequency_cm-1": 573, "symmetry": "A2", "relative_intensity": null, "raman_active": true, "kinetic_energy": "O 73%, Al 27%", "motion": "stretches Al–O"}, {"frequency_cm-1": 588, "symmetry": "B2 (∥ b)", "relative_intensity": 0, "raman_active": true, "kinetic_energy": "Al 65%, O 34%", "motion": "stretches Al–O"}, {"frequency_cm-1": 590, "symmetry": "B1 (∥ a)", "relative_intensity": 38, "raman_active": true, "kinetic_energy": "O 63%, Al 36%", "motion": "stretches Al–O"}, {"frequency_cm-1": 596, "symmetry": "A2", "relative_intensity": null, "raman_active": true, "kinetic_energy": "O 84%, Al 15%", "motion": "stretches Al–O"}, {"frequency_cm-1": 598, "symmetry": "A1 (∥ c)", "relative_intensity": 0, "raman_active": true, "kinetic_energy": "Al 80%, O 20%", "motion": "stretches Al–O"}, {"frequency_cm-1": 598, "symmetry": "B1 (∥ a)", "relative_intensity": 88, "raman_active": true, "kinetic_energy": "O 69%, Al 29%", "motion": "stretches Al–O"}, {"frequency_cm-1": 603, "symmetry": "A1 (∥ c)", "relative_intensity": 30, "raman_active": true, "kinetic_energy": "O 64%, Al 36%", "motion": "stretches Al–O"}, {"frequency_cm-1": 626, "symmetry": "B1 (∥ a)", "relative_intensity": 6, "raman_active": true, "kinetic_energy": "O 67%, Al 32%", "motion": "stretches Al–O"}, {"frequency_cm-1": 633, "symmetry": "A2", "relative_intensity": null, "raman_active": true, "kinetic_energy": "O 58%, Al 39%", "motion": "stretches Al–O"}, {"frequency_cm-1": 655, "symmetry": "B2 (∥ b)", "relative_intensity": 0, "raman_active": true, "kinetic_energy": "Al 56%, O 35%", "motion": "stretches Al–O"}, {"frequency_cm-1": 668, "symmetry": "A1 (∥ c)", "relative_intensity": 9, "raman_active": true, "kinetic_energy": "B 38%, O 32%, Al 30%"}, {"frequency_cm-1": 674, "symmetry": "B1 (∥ a)", "relative_intensity": 5, "raman_active": true, "kinetic_energy": "O 53%, Al 46%", "motion": "stretches Al–O"}, {"frequency_cm-1": 679, "symmetry": "B2 (∥ b)", "relative_intensity": 13, "raman_active": true, "kinetic_energy": "O 57%, Al 23%, B 20%", "motion": "stretches Al–O"}, {"frequency_cm-1": 683, "symmetry": "A2", "relative_intensity": null, "raman_active": true, "kinetic_energy": "Al 56%, O 42%", "motion": "stretches Al–O"}, {"frequency_cm-1": 694, "symmetry": "B2 (∥ b)", "relative_intensity": 5, "raman_active": true, "kinetic_energy": "O 68%, B 23%"}, {"frequency_cm-1": 697, "symmetry": "A1 (∥ c)", "relative_intensity": 3, "raman_active": true, "kinetic_energy": "O 47%, Al 35%, B 17%", "motion": "stretches Al–O"}, {"frequency_cm-1": 720, "symmetry": "A1 (∥ c)", "relative_intensity": 12, "raman_active": true, "kinetic_energy": "O 57%, B 23%, Al 19%", "motion": "stretches Al–O"}, {"frequency_cm-1": 726, "symmetry": "B2 (∥ b)", "relative_intensity": 13, "raman_active": true, "kinetic_energy": "O 66%, Al 21%", "motion": "stretches Al–O"}, {"frequency_cm-1": 727, "symmetry": "B1 (∥ a)", "relative_intensity": 1, "raman_active": true, "kinetic_energy": "O 83%", "motion": "bends BO₃ groups"}, {"frequency_cm-1": 742, "symmetry": "A2", "relative_intensity": null, "raman_active": true, "kinetic_energy": "O 83%", "motion": "bends BO₃ groups"}, {"frequency_cm-1": 771, "symmetry": "A1 (∥ c)", "relative_intensity": 0, "raman_active": true, "kinetic_energy": "O 80%, Al 19%", "motion": "stretches Al–O"}, {"frequency_cm-1": 772, "symmetry": "B2 (∥ b)", "relative_intensity": 30, "raman_active": true, "kinetic_energy": "O 74%", "motion": "bends BO₃ groups"}, {"frequency_cm-1": 790, "symmetry": "B2 (∥ b)", "relative_intensity": 71, "raman_active": true, "kinetic_energy": "O 76%, Al 21%", "motion": "stretches Al–O"}, {"frequency_cm-1": 802, "symmetry": "A1 (∥ c)", "relative_intensity": 7, "raman_active": true, "kinetic_energy": "O 76%, Al 17%", "motion": "stretches Al–O"}, {"frequency_cm-1": 861, "symmetry": "A1 (∥ c)", "relative_intensity": 0, "raman_active": true, "kinetic_energy": "O 87%", "motion": "stretches Al–O"}, {"frequency_cm-1": 879, "symmetry": "A2", "relative_intensity": null, "raman_active": true, "kinetic_energy": "O 75%, Al 25%", "motion": "stretches Al–O"}, {"frequency_cm-1": 880, "symmetry": "B1 (∥ a)", "relative_intensity": 60, "raman_active": true, "kinetic_energy": "O 75%, Al 25%", "motion": "stretches Al–O"}, {"frequency_cm-1": 891, "symmetry": "A1 (∥ c)", "relative_intensity": 1, "raman_active": true, "kinetic_energy": "O 91%", "motion": "stretches Al–O"}, {"frequency_cm-1": 893, "symmetry": "B2 (∥ b)", "relative_intensity": 0, "raman_active": true, "kinetic_energy": "O 78%, Al 20%", "motion": "stretches Al–O"}, {"frequency_cm-1": 901, "symmetry": "B2 (∥ b)", "relative_intensity": 0, "raman_active": true, "kinetic_energy": "O 82%, Al 18%", "motion": "stretches Al–O"}, {"frequency_cm-1": 901, "symmetry": "A1 (∥ c)", "relative_intensity": 37, "raman_active": true, "kinetic_energy": "O 79%, Al 21%", "motion": "stretches Al–O"}, {"frequency_cm-1": 940, "symmetry": "B2 (∥ b)", "relative_intensity": 0, "raman_active": true, "kinetic_energy": "O 76%, Al 24%", "motion": "stretches Al–O"}, {"frequency_cm-1": 1020, "symmetry": "A1 (∥ c)", "relative_intensity": 0, "raman_active": true, "kinetic_energy": "O 98%", "motion": "stretches B–O symmetrically"}, {"frequency_cm-1": 1021, "symmetry": "B2 (∥ b)", "relative_intensity": 1, "raman_active": true, "kinetic_energy": "O 98%", "motion": "stretches B–O symmetrically"}, {"frequency_cm-1": 1279, "symmetry": "A2", "relative_intensity": null, "raman_active": true, "kinetic_energy": "B 74%, O 26%", "motion": "stretches B–O antisymmetrically"}, {"frequency_cm-1": 1281, "symmetry": "B1 (∥ a)", "relative_intensity": 100, "raman_active": true, "kinetic_energy": "B 73%, O 26%", "motion": "stretches B–O antisymmetrically"}, {"frequency_cm-1": 1340, "symmetry": "A1 (∥ c)", "relative_intensity": 54, "raman_active": true, "kinetic_energy": "B 71%, O 29%", "motion": "stretches B–O antisymmetrically"}, {"frequency_cm-1": 1410, "symmetry": "B2 (∥ b)", "relative_intensity": 45, "raman_active": true, "kinetic_energy": "B 70%, O 29%", "motion": "stretches B–O antisymmetrically"}]}, "ground_state": {"method": "r²SCAN", "program": "dft", "energy_above_hull_meV_per_atom": 0, "magnetic_order": "none"}, "notes_on_the_results": {"notes": ["The second strongest line, at 598 cm⁻¹, is 88% as strong as the strongest, so a small error could make them change places.", "The Born charges, as means over directions and each element's atoms, are 2.79 for Al, 2.18 for B and −1.79 for O. A line's dipole needn't follow from the mean Born charges, since their principal values run from 0.64 to 2.99 for B and from −2.65 to −0.90 for O."]}, "run_times": {"this_property": ["r²SCAN DFPT Γ-point phonons, permittivity and Born charges with their ground state (30 atoms, 36 k-points, further k-points of its own for the field's response): 77 s on 16 vCPUs (AMD EPYC)."]}}